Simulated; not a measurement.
{"material": "amorphous SiO₂/largely crystalline HfO₂ with an oxide layer of 75% Sc and 25% In", "family": "dipole layers between amorphous silica and largely crystalline hafnia", "design": {"dopant": "Sc", "codopant": "In", "share": 25}, "added_cations_1e14_per_cm2": {"In": 1.81, "Sc": 5.44}, "method": "Learned potentials made this structure. NEP89 quenched the two films, and PET-MAD relaxed them, and then, with every mass set to 25 u, melted the middle of the stack at 5000 K, held it at 3200 K for 4.5 ps, cooled it to 1400 K in 9 ps and then to 100 K, and relaxed it. r²SCAN at 500 eV (PAW, Γ point, dipole correction) then relaxed it for up to 12 steps, towards 0.12 eV/Å. Atoms tagged 0 stayed where the potentials put them, and those tagged 2 moved as one body. The undoped stacks' and crystalline oxides' values were calculated beforehand in the DFT code, with the same PAW files. A threshold shift is the vacuum step of a blank, which is the same stack with a layer of HfO₂, less this stack's.", "check_against_measurements": "This method missed its check: for six elements, differences between mean shifts were 0.32 V off, where 0.25 was allowed and predicting no change gives 0.44. That supports a large change's direction, and not its size. The other quantities are unchecked. No measured shift was compared for In. Measured with Sc alone, in other stacks: −0.05 V for a whole film of its oxide, with fixed charge taken out (Adachi et al., ECS Transactions 11(4), 157, 2007).", "limits": "There is no silicon channel, gate metal or fixed charge, and the layer was put at the interface by hand. The potentials have no explicit long-range electrostatics. PET-MAD's energies favour large dipoles more than r²SCAN's do, so it probably exaggerates differences between layers. The slab's free faces can set its gap. The melt's height is fixed by an assumed volume for each oxide, which the added thickness mostly repeats.", "note": "This is one small glass. Its step scatters from glass to glass by 0.6 to 1.2 V, depending on the layer, so only the mean of many is a prediction. A state's shares are as the DFT code divides it among the atoms, and another division would give other shares.", "zero_of_the_shifts": "The blank only adds HfO₂ to HfO₂, which should shift nothing, yet its vacuum step lies 0.26 ± 0.05 V from that of the stack with no layer, for an unknown cause. So the zero of these shifts is unsure by about that much, and those from the blank were mostly more negative than the measured ones. This layer's mean shift is negative from the blank and positive from the stack with no layer, so the calculation doesn't show which way it moves a threshold.", "threshold_shift_of_all_cells_V": {"mean": -0.006, "standard_error": 0.071, "cells": 124, "mean_from_the_stack_with_no_layer": 0.261}, "r2SCAN": {"vacuum_step_hafnia_less_silica_eV": -2.945, "slab_gap_eV": 3.388, "highest_filled_state_shares": {"Si": 0.03, "O": 0.95, "Hf": 0.0, "Sc": 0.01, "In": 0.01}, "lowest_empty_state_shares": {"Si": 0.0, "O": 0.4, "Hf": 0.6, "Sc": 0.01, "In": 0.0}, "threshold_shift_V": 1.167, "largest_force_left_eV_per_angstrom": 0.179, "dopants": {"In": {"effective_coordination_number": 4.42, "oxygen_bond_angstrom": 2.098, "share_of_its_oxygens_on_Si": 0.6, "share_of_its_oxygens_on_Hf": 0.7}, "Sc": {"effective_coordination_number": 4.76, "oxygen_bond_angstrom": 2.074, "share_of_its_oxygens_on_Si": 0.33, "share_of_its_oxygens_on_Hf": 0.71}}, "Si_O_Si_bridges": 39, "oxygens_on_one_Si": 18, "O_O_bonds": 0}, "structure_from_the_learned_potentials": {"cell_angstrom": [10.5, 10.5, 29.0], "elements": "Si O O Si O O O O O O O O O O Si O O O O Si O Si O Si O O O Si O O Si O Si Si O O O O O Si O O Si Si Si Si Si O O O O O O Si Si O O O Si Si Si Si O O O O O O Si Si O O O O O Hf O O Hf Hf O O O Hf Hf O Hf O Hf O O Hf O O O O O O O O O O Hf Hf O Hf O Hf Hf Hf O O Hf O O O O O O O O Hf O O O O O O Hf O O Hf O Hf Hf O Hf O Hf Hf Hf O O O O Sc O In Sc O Sc O O O O Sc Sc O O O O In Sc O", "tags": "01100000110010110111111101010010011001101110101111100110110000110000011012222112121222122211122222122121112111112111221112112121122211112221212211111111111111111111", "positions_angstrom": [[5.218, 5.362, 8.083], [0.43, 6.72, 12.567], [8.399, 3.823, 9.336], [4.324, 3.213, 6.194], [1.137, 1.319, 6.01], [6.629, 0.207, 6.213], [0.399, 10.289, 8.164], [4.559, 6.758, 7.524], [5.364, 3.911, 13.874], [2.123, 2.803, 10.604], [2.836, 3.386, 5.552], [2.194, 7.564, 6.74], [0.604, 8.132, 10.196], [7.838, 1.337, 8.33], [1.101, 2.974, 9.367], [9.355, 6.191, 10.261], [4.456, 1.588, 6.323], [9.075, 9.616, 9.747], [6.166, 7.361, 11.206], [8.968, 1.758, 12.514], [5.253, 5.467, 9.656], [4.147, 10.046, 9.442], [3.12, 0.721, 9.791], [8.292, 5.338, 16.418], [0.028, 6.51, 5.592], [9.445, 0.231, 12.242], [10.154, 7.907, 7.745], [10.176, 7.221, 11.242], [5.563, 3.87, 5.318], [4.366, 4.037, 7.617], [3.029, 1.474, 13.885], [4.326, 9.26, 6.372], [7.028, 4.199, 6.02], [9.542, 4.98, 9.221], [9.017, 8.158, 11.866], [3.38, 8.829, 8.736], [7.637, 2.713, 6.228], [4.722, 9.517, 10.82], [8.108, 2.05, 11.075], [1.472, 2.885, 6.289], [4.233, 5.734, 12.108], [7.093, 9.862, 11.544], [5.836, 8.841, 11.757], [0.607, 7.782, 6.422], [8.636, 9.182, 15.779], [0.201, 0.11, 6.543], [8.661, 9.615, 11.331], [6.715, 4.794, 11.666], [1.983, 0.736, 14.833], [6.604, 1.738, 16.676], [7.016, 9.295, 16.006], [1.792, 2.91, 7.88], [9.182, 0.542, 6.232], [5.586, 5.846, 11.205], [8.636, 2.228, 9.484], [9.522, 5.233, 7.641], [4.738, 2.417, 11.247], [10.257, 2.008, 9.455], [10.381, 8.952, 8.977], [7.81, 1.194, 6.728], [5.103, 0.162, 6.765], [3.623, 8.076, 7.311], [0.529, 4.464, 9.576], [10.164, 2.749, 12.869], [5.194, 0.178, 8.372], [0.514, 9.245, 5.708], [6.644, 5.122, 7.315], [0.252, 3.848, 5.816], [9.777, 5.136, 6.054], [3.293, 1.752, 11.024], [2.654, 3.063, 13.727], [8.309, 4.967, 5.332], [9.031, 4.785, 17.865], [5.465, 8.407, 21.857], [5.466, 5.688, 21.673], [1.968, 6.943, 23.254], [1.967, 5.689, 21.673], [7.443, 3.979, 16.042], [8.877, 5.863, 19.639], [5.463, 1.687, 23.246], [7.443, 9.683, 19.732], [3.713, 0.394, 23.611], [3.669, 9.798, 20.005], [7.214, 9.525, 22.143], [0.215, 4.28, 22.16], [1.962, 3.162, 21.864], [3.724, 8.733, 17.911], [7.211, 2.834, 23.68], [8.962, 1.687, 23.248], [8.964, 3.166, 21.867], [4.57, 1.29, 14.583], [5.442, 2.99, 15.585], [3.842, 1.818, 19.335], [7.214, 8.089, 23.676], [1.958, 0.439, 21.659], [8.968, 5.694, 21.679], [8.961, 0.44, 21.66], [1.966, 8.409, 21.856], [10.421, 7.05, 19.307], [0.212, 2.834, 23.682], [5.463, 0.436, 21.658], [5.096, 7.26, 18.417], [3.714, 4.277, 22.153], [1.914, 0.69, 19.505], [0.094, 4.552, 20.03], [5.557, 5.655, 19.504], [3.716, 8.091, 23.675], [1.735, 5.89, 19.575], [0.215, 6.969, 14.61], [0.15, 3.253, 18.28], [9.112, 8.19, 14.641], [3.63, 4.914, 19.923], [5.465, 6.941, 23.255], [7.282, 7.019, 19.619], [1.703, 4.654, 18.041], [5.433, 4.166, 18.159], [7.211, 0.393, 23.615], [3.718, 5.646, 23.627], [5.464, 9.841, 18.039], [10.216, 0.064, 17.935], [1.751, 2.063, 17.861], [3.715, 9.526, 22.139], [7.27, 4.483, 20.009], [1.712, 5.469, 14.535], [7.216, 5.646, 23.633], [2.09, 10.007, 17.826], [8.966, 8.412, 21.865], [0.315, 9.734, 20.066], [9.045, 0.658, 19.495], [5.465, 3.161, 21.861], [0.223, 5.647, 23.636], [1.961, 1.687, 23.247], [10.426, 2.703, 16.038], [5.413, 0.586, 19.59], [6.943, 8.344, 18.059], [9.306, 0.166, 15.556], [0.216, 9.528, 22.141], [0.21, 0.392, 23.616], [8.968, 6.944, 23.261], [0.442, 8.62, 18.066], [7.214, 4.28, 22.158], [7.067, 1.719, 19.649], [3.712, 2.835, 23.676], [0.219, 8.09, 23.675], [8.922, 2.167, 18.0], [3.559, 4.909, 13.689], [0.83, 8.037, 16.196], [0.693, 3.689, 14.351], [0.835, 0.783, 16.366], [9.504, 5.516, 15.344], [7.198, 3.159, 18.294], [0.212, 1.913, 19.871], [8.915, 8.574, 17.34], [2.967, 0.896, 12.386], [3.94, 8.682, 16.028], [6.308, 3.037, 12.22], [3.411, 3.487, 18.145], [2.272, 7.519, 18.641], [5.368, 8.778, 13.268], [7.354, 6.525, 16.913], [7.774, 2.009, 13.646], [5.25, 9.768, 14.972], [8.417, 1.96, 15.734], [3.754, 3.572, 16.228]]}, "structure_after_r2SCAN": {"cell_angstrom": [10.5, 10.5, 29.0], "elements": "Si O O Si O O O O O O O O O O Si O O O O Si O Si O Si O O O Si O O Si O Si Si O O O O O Si O O Si Si Si Si Si O O O O O O Si Si O O O Si Si Si Si O O O O O O Si Si O O O O O Hf O O Hf Hf O O O Hf Hf O Hf O Hf O O Hf O O O O O O O O O O Hf Hf O Hf O Hf Hf Hf O O Hf O O O O O O O O Hf O O O O O O Hf O O Hf O Hf Hf O Hf O Hf Hf Hf O O O O Sc O In Sc O Sc O O O O Sc Sc O O O O In Sc O", "tags": "01100000110010110111111101010010011001101110101111100110110000110000011012222112121222122211122222122121112111112111221112112121122211112221212211111111111111111111", "positions_angstrom": [[5.218, 5.362, 8.083], [0.447, 6.457, 12.418], [8.344, 3.868, 9.371], [4.324, 3.213, 6.194], [1.137, 1.319, 6.01], [6.629, 0.207, 6.213], [0.399, 10.289, 8.164], [4.559, 6.758, 7.524], [4.987, 3.557, 13.919], [1.917, 2.709, 10.641], [2.836, 3.386, 5.552], [2.194, 7.564, 6.74], [0.646, 8.124, 10.174], [7.838, 1.337, 8.33], [1.018, 2.981, 9.326], [9.292, 6.252, 10.202], [4.456, 1.588, 6.323], [9.036, 9.503, 9.722], [6.008, 7.262, 11.258], [8.803, 1.674, 12.379], [5.269, 5.38, 9.659], [4.148, 10.048, 9.424], [3.137, 0.768, 9.661], [8.172, 4.327, 16.291], [0.028, 6.51, 5.592], [9.445, 0.218, 12.116], [10.154, 7.907, 7.745], [10.221, 7.179, 11.177], [5.563, 3.87, 5.318], [4.366, 4.037, 7.617], [2.738, 0.893, 13.704], [4.326, 9.26, 6.372], [7.028, 4.199, 6.02], [9.499, 5.003, 9.212], [9.188, 8.153, 11.95], [3.38, 8.829, 8.736], [7.637, 2.713, 6.228], [4.738, 9.556, 10.813], [7.947, 1.989, 10.977], [1.472, 2.885, 6.289], [4.045, 5.554, 12.02], [7.117, 9.685, 11.52], [5.788, 8.778, 11.765], [0.607, 7.782, 6.422], [8.249, 8.163, 15.58], [0.201, 0.11, 6.543], [8.68, 9.522, 11.309], [6.523, 4.668, 11.803], [1.753, 0.0, 14.587], [6.168, 0.775, 16.217], [6.654, 8.211, 15.919], [1.792, 2.91, 7.88], [9.182, 0.542, 6.232], [5.452, 5.742, 11.23], [8.562, 2.269, 9.452], [9.522, 5.233, 7.641], [4.347, 2.451, 11.507], [10.171, 2.038, 9.385], [10.381, 8.952, 8.977], [7.81, 1.194, 6.728], [5.103, 0.162, 6.765], [3.623, 8.076, 7.311], [0.484, 4.481, 9.589], [9.857, 2.775, 12.803], [5.194, 0.178, 8.372], [0.514, 9.245, 5.708], [6.644, 5.122, 7.315], [0.252, 3.848, 5.816], [9.777, 5.136, 6.054], [3.056, 1.616, 11.016], [2.276, 2.459, 13.636], [8.309, 4.967, 5.332], [8.846, 3.638, 17.663], [5.1, 7.344, 21.557], [5.101, 4.624, 21.372], [1.603, 5.879, 22.954], [1.602, 4.625, 21.372], [7.212, 3.071, 15.869], [8.474, 4.854, 19.302], [5.098, 0.624, 22.946], [7.098, 8.644, 19.526], [3.348, -0.67, 23.31], [3.318, 8.72, 19.716], [6.849, 8.461, 21.843], [-0.15, 3.216, 21.86], [1.597, 2.099, 21.564], [3.387, 7.713, 17.58], [6.847, 1.771, 23.38], [8.597, 0.624, 22.948], [8.6, 2.102, 21.567], [4.268, 0.787, 14.353], [5.039, 2.397, 15.48], [3.455, 0.811, 19.183], [6.849, 7.025, 23.376], [1.593, -0.625, 21.359], [8.604, 4.63, 21.378], [8.597, -0.623, 21.359], [1.602, 7.346, 21.556], [10.054, 6.015, 19.006], [-0.152, 1.77, 23.382], [5.098, -0.627, 21.358], [4.791, 6.234, 18.053], [3.35, 3.214, 21.853], [1.534, -0.336, 19.224], [-0.262, 3.522, 19.77], [5.213, 4.639, 19.173], [3.352, 7.027, 23.375], [1.334, 4.859, 19.254], [0.013, 6.307, 14.36], [-0.196, 2.127, 18.009], [8.653, 7.076, 14.498], [3.285, 3.919, 19.595], [5.101, 5.877, 22.955], [6.854, 6.006, 19.541], [1.288, 3.604, 17.764], [5.105, 3.151, 17.746], [6.847, -0.671, 23.315], [3.353, 4.582, 23.327], [5.125, 8.855, 17.809], [9.962, -0.86, 17.689], [1.451, 1.018, 17.65], [3.351, 8.462, 21.839], [6.897, 3.43, 19.678], [1.503, 4.887, 14.375], [6.851, 4.582, 23.333], [1.782, 8.983, 17.598], [8.601, 7.348, 21.565], [-0.048, 8.644, 19.764], [8.676, -0.38, 19.198], [5.1, 2.098, 21.561], [-0.142, 4.583, 23.336], [1.597, 0.624, 22.947], [10.098, 1.685, 15.827], [4.996, -0.421, 19.347], [6.626, 7.36, 17.924], [8.856, -0.839, 15.281], [-0.148, 8.464, 21.841], [-0.155, -0.671, 23.316], [8.603, 5.88, 22.961], [0.102, 7.652, 17.841], [6.85, 3.216, 21.858], [6.671, 0.67, 19.35], [3.348, 1.771, 23.376], [-0.145, 7.026, 23.374], [8.511, 1.086, 17.71], [3.202, 4.295, 13.187], [0.453, 7.647, 15.798], [0.468, 3.067, 14.5], [0.509, -0.447, 15.957], [9.416, 4.666, 15.309], [6.861, 2.125, 18.032], [-0.194, 0.849, 19.649], [8.609, 7.635, 17.169], [2.689, 0.498, 12.143], [3.642, 8.035, 15.748], [6.111, 2.89, 12.264], [2.999, 2.451, 17.939], [1.885, 6.434, 18.174], [5.393, 8.798, 13.284], [7.312, 5.421, 17.12], [7.565, 1.647, 13.481], [5.05, 9.388, 15.135], [8.093, 1.047, 15.42], [3.244, 2.571, 16.075]]}, "run_times": ["melt and quench of 2 cells with the learned potential PET-MAD, 64 runs (164 atoms): 2,433 to 5,319 s each on 4 vCPUs (AMD EPYC, Intel Xeon).", "r²SCAN relaxation, 126 runs (164 atoms): 102 to 1,076 s each on 16 vCPUs (AMD EPYC, Intel Xeon).", "HSE06 single point, 4 runs (164 atoms): 652 to 1,494 s each on 16 vCPUs (AMD EPYC, Intel Xeon)."]}